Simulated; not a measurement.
{"formula": "CaVOS2", "space_group": "C2/m", "property": "phonon spectrum", "method": {"name": "harmonic phonons by finite displacements in r²SCAN", "program": "The DFT code for the forces and phonopy 4.13 for the interpolation, with our own scripts for the force constants and sums", "known_error": "In our tests on crystals that r²SCAN makes magnetic metals, the highest optical frequency at Γ, without any longitudinal shift, was typically 4% from the measured one and at worst 19% (12 crystals), but it gave a stable ferromagnet (hcp Co) a large imaginary mode in two programs."}, "notes": ["The force constants are from frozen waves at 8 distinct wavevectors, on a superlattice that is at least 7 Å across.", "Its magnetic state has less symmetry than its space group, as has any distortion that comes with it, which can split modes, and where it makes two kinds of one named point, the softer is listed.", "The electrons are smeared by 0.15 eV, which weakens any anomaly that comes from the Fermi surface.", "On a superlattice under 10 Å across the displacements may be off by 5% or more, since it has few of the long waves on which they rest.", "The sums over the modes are given whether or not the crystal survives to each temperature, and leave out anharmonicity, thermal expansion, the electrons' part and the spins' part.", "The k-points can move a metal's low modes far: in our tests a denser mesh raised one by half in one metal, and made a large imaginary one real in another.", "The spectrum is that of this magnetic state, and weak moments that the real metal lacks could hide an instability.", "An instability that the Fermi surface causes between the calculated wavevectors could be missed, as could a weak one to a uniform strain.", "The Debye temperature is that of a Debye spectrum with the same mean frequency, and can lie far from the usual one, which rests on the sound waves.", "The dispersion's lines are in the reciprocal axes of the conventional cell, and run from Γ up to the wave that doubles the primitive cell. A point with * is interpolated, which is least sure for the lowest branches, and can make a real mode imaginary. On a superlattice under 10 Å across, a low mode with * can be off by half or more, as one was in our test of HfVGe. The moments make some equivalent directions unlike. Each line is only one of those, and its indices don't say which.", "Wavevectors q are in the reciprocal axes of the conventional cell.", "The remaining notes are on the crystal's structure and ground state.", "Without a U, r²SCAN can turn an insulating sulfide or selenide with moments into a metal, as r²SCAN did GaV₄S₈ in our tests, though most such metals had no gap in HSE06 either.", "r²SCAN can give a metal moments that are too large, or that the real one lacks, and can choose the wrong order."], "caution": "The crystal's structure or ground state is in some doubt; see the notes after the results.", "values": {"has_imaginary_modes": false, "highest_frequency_cm-1": 712, "optical_frequencies_at_gamma_cm-1": [75, 97, 125, 126, 151, 164, 165, 170, 189, 201, 209, 221, 224, 239, 242, 253, 271, 277, 301, 306, 335, 337, 363, 375, 378, 580, 694], "frequencies_at_zone_boundary_cm-1": {"q = (1/2, 1/2, 1/2)": [52, 91, 100, 125, 127, 132, 159, 172, 172, 184, 190, 199, 202, 227, 240, 250, 253, 256, 265, 276, 289, 292, 310, 311, 336, 338, 389, 407, 604, 661], "q = (0, 0, 1/2)": [55, 64, 79, 83, 114, 121, 129, 153, 155, 164, 174, 191, 195, 209, 211, 226, 244, 247, 253, 276, 292, 295, 322, 322, 335, 364, 376, 380, 583, 694], "q = (1/2, 1/2, 0)": [56, 96, 117, 124, 136, 146, 164, 169, 179, 180, 188, 191, 202, 227, 230, 241, 252, 256, 262, 280, 287, 293, 309, 309, 338, 341, 386, 408, 603, 661], "q = (1, 0, 0)": [62, 79, 102, 114, 123, 126, 130, 139, 149, 161, 167, 200, 202, 217, 221, 229, 237, 245, 253, 267, 282, 310, 319, 327, 357, 359, 361, 370, 661, 708], "q = (1, 0, 1/2)": [88, 95, 101, 102, 111, 122, 134, 156, 177, 183, 186, 187, 201, 210, 218, 227, 227, 240, 253, 268, 289, 307, 315, 326, 352, 359, 360, 378, 667, 708]}, "dispersion_cm-1": {"(ζ, 0, 0)": {"ζ = 0": [0, 0, 0, 75, 97, 125, 126, 151, 164, 165, 170, 189, 201, 209, 221, 224, 239, 242, 253, 271, 277, 301, 306, 335, 337, 363, 375, 378, 580, 694], "ζ = 1/2*": [44, 56, 86, 97, 104, 125, 132, 135, 160, 162, 173, 194, 206, 214, 219, 228, 234, 244, 253, 271, 286, 299, 314, 333, 343, 364, 367, 373, 615, 707], "ζ = 1": [62, 79, 102, 114, 123, 126, 130, 139, 149, 161, 167, 200, 202, 217, 221, 229, 237, 245, 253, 267, 282, 310, 319, 327, 357, 359, 361, 370, 661, 708]}, "(0, ζ, 0)": {"ζ = 0": [0, 0, 0, 75, 97, 125, 126, 151, 164, 165, 170, 189, 201, 209, 221, 224, 239, 242, 253, 271, 277, 301, 306, 335, 337, 363, 375, 378, 580, 694], "ζ = 1/2*": [60, 102, 111, 126, 135, 152, 161, 169, 174, 180, 189, 194, 213, 217, 232, 239, 247, 256, 264, 283, 287, 293, 297, 318, 338, 340, 393, 401, 602, 662], "ζ = 1": [62, 79, 102, 114, 123, 126, 130, 139, 149, 161, 167, 200, 202, 217, 221, 229, 237, 245, 253, 267, 282, 310, 319, 327, 357, 359, 361, 370, 661, 708]}, "(0, 0, ζ)": {"ζ = 0": [0, 0, 0, 75, 97, 125, 126, 151, 164, 165, 170, 189, 201, 209, 221, 224, 239, 242, 253, 271, 277, 301, 306, 335, 337, 363, 375, 378, 580, 694], "ζ = 1/4*": [33, 40, 68, 91, 92, 123, 136, 148, 157, 164, 173, 188, 207, 209, 212, 225, 242, 243, 253, 275, 280, 301, 305, 334, 336, 363, 376, 379, 582, 694], "ζ = 1/2": [55, 64, 79, 83, 114, 121, 129, 153, 155, 164, 174, 191, 195, 209, 211, 226, 244, 247, 253, 276, 292, 295, 322, 322, 335, 364, 376, 380, 583, 694]}}, "density_of_states": {"bin_width_cm-1": 40, "percent_of_modes": [0, 4, 10, 12, 14, 15, 14, 11, 7, 6, 1, 0, 0, 0, 1, 1, 2, 2]}, "mean_frequency_cm-1": 251, "mean_frequency_by_element_cm-1": {"Ca": 188, "V": 193, "O": 408, "S": 232}, "debye_temperature_of_the_mean_frequency_K": 481, "widest_gap_cm-1": 166, "branch_groups": [{"branches": 28, "range_cm-1": [0, 408], "kinetic_energy_percent": {"S": 43, "Ca": 21, "V": 20, "O": 16}}, {"branches": 2, "range_cm-1": [574, 712], "kinetic_energy_percent": {"O": 81, "V": 18}}], "zero_point_energy_meV_per_atom": 46.6, "vibrational_free_energy_meV_per_atom": {"50 K": 46, "100 K": 44, "200 K": 32, "298 K": 10, "600 K": -97, "1000 K": -297}, "vibrational_entropy_J_per_K_mol_atoms": {"50 K": 1.6, "100 K": 6.6, "200 K": 17.2, "298 K": 25.4, "600 K": 41.5, "1000 K": 54.0}, "isochoric_heat_capacity_J_per_K_mol_atoms": {"50 K": 3.9, "100 K": 11.3, "200 K": 18.9, "298 K": 21.7, "600 K": 24.0, "1000 K": 24.6}, "isochoric_specific_heat_at_298_K_J_per_g_K": 0.634, "mean_on_site_force_constant_N_per_m": {"Ca": 96, "V": 165, "O": 183, "S": 111}, "rms_displacement_along_one_axis_at_298_K_Å": {"Ca": 0.094, "V": 0.104, "O": 0.085, "S": 0.087}, "rms_displacement_along_one_axis_at_0_K_Å": {"Ca": 0.051, "V": 0.05, "O": 0.057, "S": 0.051}, "rms_displacement_by_axis_at_298_K_Å": {"Ca": {"a": 0.106, "b": 0.081, "c": 0.093}, "V": {"a": 0.104, "b": 0.1, "c": 0.107}, "O": {"a": 0.073, "b": 0.091, "c": 0.09}, "S": {"a": 0.092, "b": 0.079, "c": 0.089}}}, "structure": {"cell": {"a": 11.329, "b": 3.529, "c": 8.105, "beta": 90.72}, "sites": [["Ca", "4i", 0.2368, 0, 0.3032], ["V", "2a", 0, 0, 0], ["V", "2d", 0, 0.5, 0.5], ["O", "4i", 0.3477, 0, 0.5571], ["S", "4i", 0.0488, 0, 0.7055], ["S", "4i", 0.3617, 0, 0.9603]], "relaxed_in": "r²SCAN", "starting_structure": "a calculated one, made by putting other elements into a structure from the Materials Project or the Crystallography Open Database and relaxing it with the learned potential PET-OMat"}, "ground_state": {"method": "r²SCAN", "program": "dft", "energy_above_hull_meV_per_atom": 79, "magnetic_order": "ferromagnetic"}, "notes_on_the_results": {"notes": ["The zone's boundary is listed only where a wave doubles the cell. The softest mode there has 95% of its kinetic energy on V, and moves the atoms mostly along a. V moves furthest.", "The forces are those of its calculated ferromagnetic order at 0 K.", "The remaining notes are on the crystal's structure and ground state.", "A distortion to a lower symmetry strains the crystal by up to 0.5% and shifts atoms by up to 0.03 Å, which is averaged out in the structure that is given."]}, "run_times": {"this_property": ["r²SCAN single point, 151 runs (spin-polarised): from 32 s (10 atoms, 480 k-points) to 6.8 min (20 atoms, 240 k-points) on 16 vCPUs, summing to 4.6 h.", "phonopy, phonon spectrum and thermal properties from given force constants (10 atoms): 2 s on 4 vCPUs (AMD EPYC).", "phonopy, phonon density of states from given force constants (10 atoms): 1 s on 4 vCPUs (AMD EPYC).", "phonopy, phonon dispersion from given force constants (10 atoms): 1 s on 4 vCPUs (AMD EPYC).", "Together these used 73 vCPU-hours."]}}